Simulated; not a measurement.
{"formula": "Ni2ZnIn2", "space_group": "Immm", "property": "optical response and colour of a metal", "method": {"name": "r²SCAN", "program": "dft", "known_error": "In our tests on 21 metals, its reflectance near 633 nm missed the measured one by 4 percentage points in the median, but by 19 to 28 in copper, TiN and AuAl₂, and in an earlier test by 38 in VN."}, "notes": ["The spectrum is that of independent particles, without local fields or spin–orbit coupling. The free electrons' damping isn't calculated, but taken as 0.1 eV. The transitions between bands are smeared by 0.1 eV, and their lifetimes, which would smooth peaks and dips, are left out.", "A reflectance is a flat surface's at normal incidence, and the colour is that of its mirror reflection in daylight. They and ε are means over polarisations. The film is free-standing and has that mean ε, and the sunlight is AM1.5G. The sphere is far smaller than the wavelength, and a value for a range is a mean over photon energy. The dip is the lowest clear local minimum from 390 to 750 nm, and its place is only rough.", "The lowest plasmon is taken as the first energy at which ε₁ rises through zero with an ε₂ under 2, or under 5 if that zero is sharp. The strongest peak of energy loss can lie far higher. Over 8 eV ε₁ often grazes zero, so the plasmon can be many eV wide, and another zero could have counted. Its energy hasn't been tested against measurement."], "structure": {"cell": {"a": 3.93, "b": 5.19, "c": 7.674}, "sites": [["Ni", "4g", 0, 0.2632, 0], ["Zn", "2b", 0, 0.5, 0.5], ["In", "4i", 0, 0, 0.3019]], "relaxed_in": "r²SCAN", "starting_structure": "a calculated one from the Alexandria database"}, "values": {"unscreened_plasma_energy_of_free_electrons_eV": 6.27, "least_unscreened_plasma_energy_over_polarisations_eV": 4.82, "polarisation_of_plasmon_and_onset": "along a", "lowest_plasmon_eV": 13.14, "interband_onset_eV": null, "reflectance_percent": {"450 nm": 47, "550 nm": 51, "633 nm": 53, "650 nm": 53}, "permittivity_at_633_nm": {"ε1": -0.47, "ε2": 16}, "dip_in_reflectance": {"wavelength_nm": 460, "reflectance_percent": 46}, "interband_ε2": {"0.5 eV": 51, "0.75 eV": 20, "1 eV": 10, "1.25 eV": 9.4, "1.5 eV": 12, "2 eV": 15, "3 eV": 19, "5 eV": 7.4}, "plasmonic_quality_−ε1/ε2_at_633_nm": 0.03, "colour_CIELAB": {"L*": 76, "a*": 1, "b*": 3, "C*": 4}, "sunlight_absorbed_by_an_opaque_piece_percent": 39, "daylight_through_a_10_nm_film_percent": 29, "width_of_hyperbolic_range_eV": 0.0, "absorption_of_a_small_sphere_in_water_um2_per_um3": {"400 to 700 nm": 14, "700 to 1350 nm": 6.6}, "mean_interband_ε2_from_800_to_2500_nm": 17}, "ground_state": {"method": "r²SCAN", "program": "dft", "energy_above_hull_meV_per_atom": 65, "magnetic_order": "none"}, "notes_on_the_results": {"notes": ["The free electrons' plasma energy is 6.27 eV (7.1 along a, 4.8 along b and 6.6 along c). The plasmon is given for light polarised along a, where the crystal conducts best. That polarisation's ε₁ first rises through zero at 2.54 eV, but with an ε₂ of 12 that is too damped to count as a plasmon. The lowest zero that is sharp, or has little loss, is the plasmon at 13.14 eV.", "Up to 8 eV, the mean ε₂ of the transitions between bands has a local peak of 19 at 3.2 eV. For light polarised along a, the ε₂ of the transitions between bands is already over 1 at 0.3 eV, the lowest energy that is looked at, so no onset is given. A clear window, in which it stays under 1 just above the plasmon, is looked for only where the plasmon lies under 5 eV.", "At 633 nm, by axis, ε is −5.0 + 14i along a, 8.2 + 15i along b and −4.6 + 20i along c. Depending on the polarisation, it reflects 56% along a, 44% along b and 58% along c, a contrast of 15 points by the unrounded values.", "The absorption of a small sphere of it in water has no strong, clear peak between 0.5 and 5 eV, but rises to 66 μm² per μm³ by 5 eV. The sphere's plasmon needs ε₁ near −3.5 and a small ε₂.", "From 1.18 eV to 2.59 eV, ε₁ is negative for one polarisation and positive for another, and that is the widest of several such stretches. But to count as hyperbolic it has to be larger in size than ε₂ in both, and no such range is 0.05 eV wide. Within that stretch it comes nearest at 1.48 eV, where ε is −16 + 9.4i along a, 9.2 + 12i along b and −7.7 + 16i along c."]}, "run_times": {"this_property": ["r²SCAN single point with independent-particle optics (5 atoms, 756 k-points, 378-point k-mesh for the optics, 74 bands, k·p interpolation between the k-points): 68 s on 4 vCPUs (AMD EPYC)."]}}